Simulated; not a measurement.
{"formula": "Ca3La3Si4", "space_group": "Amm2", "property": "relaxed structure and formation energy", "method": {"name": "r²SCAN", "program": "dft", "known_error": "On alloys and other crystals with few anions or none in our tests, it missed measured formation enthalpies by 0.05 eV per atom and volumes by 1.5% on average. Its competing phases and elements may have used any of our builds. Put on one zero, their energies agreed within 0.13 meV per atom in nine of ten, but about one magnetic run in fifty ended in another state."}, "notes": ["A learned potential took the relaxation's first steps, and DFT finished it. No distortion of lower symmetry was looked for, except any that an order of spins or orbitals brings, so the crystal may be unstable against one.", "The hull is built from a list of measured and predicted phases of these elements, in the same method. Most of those were relaxed by a learned potential and then loosely by DFT, which in a few left the potential's cell as it was.", "The states at the Fermi level are averaged over about 0.1 eV.", "A label such as Ca1 counts that element's sites, in the structure's order.", "The formation energy is relative to fcc Ca, double hcp La and diamond Si.", "Our list of phases has no other structure of this formula, so none was compared."], "values": {"formation_energy_eV_per_atom": -0.687, "energy_above_hull_meV_per_atom": 27, "cohesive_energy_eV_per_atom": 4.36, "band_gap_eV": 0.0, "states_at_fermi_level_per_eV_per_atom": 0.45, "unenhanced_sommerfeld_coefficient_mJ_per_K2_per_mol_of_atoms": 1.05, "density_g_per_cm3": 3.94, "volume_Å3_per_atom": 27.37, "magnetic_order": "none", "dimensions_of_bonding": 3, "is_polar": true, "nearest_neighbours_Å": {"Si–Si": 2.42, "Ca–Si": 3.13, "La–Si": 3.2}, "neighbours": {"Ca1": "6 Si (4 at 3.23 and 2 at 3.27 Å) and 4 Ca at 3.63 Å", "Ca2": "4 Si (2 at 3.13, 1 at 3.16 and 1 at 3.17 Å), 2 Ca at 3.63 Å and 6 La (2 at 3.65, 2 at 3.66 and 2 at 3.68 Å)", "La1": "6 Si (4 at 3.20 and 2 at 3.28 Å), 5 Ca (4 at 3.68 and 1 at 3.85 Å) and 4 La (2 at 4.02 and 2 at 4.08 Å)", "La2": "6 Si (2 at 3.22, 2 at 3.23 and 2 at 3.25 Å), 6 Ca at 3.65 to 4.05 Å and 3 La (1 at 3.89, 1 at 4.02 and 1 at 4.08 Å)", "Si1 and Si3": "1 Si at 2.42 to 2.43 Å, 4 Ca at 3.13 to 3.27 Å and 4 La at 3.20 to 3.25 Å", "Si2": "1 Si at 2.42 Å, 2 Ca at 3.17 Å and 6 La (4 at 3.23 and 2 at 3.28 Å)"}, "lowest_mixture_of_other_formulas": [{"formula": "CaLa2Si2", "space_group": "P4/mbm", "share_of_atoms": 0.625, "formation_energy_eV_per_atom": -0.751, "structure_is_by_analogy": true}, {"formula": "Ca3La2Si4", "space_group": "Pnma", "share_of_atoms": 0.225, "formation_energy_eV_per_atom": -0.726, "structure_is_by_analogy": true}, {"formula": "Ca2Si", "space_group": "Pnma", "share_of_atoms": 0.15, "formation_energy_eV_per_atom": -0.544, "structure_is_from": "the Materials Project"}], "energy_above_that_mixture_meV_per_atom": 27}, "structure": {"cell": {"a": 4.535, "b": 10.972, "c": 11.002}, "sites": [["Ca", "2a", 0, 0, 0], ["Ca", "4e", 0.5, 0.2472, 0.0731], ["La", "2a", 0, 0, 0.6498], ["La", "4d", 0, 0.1771, 0.3234], ["Si", "2b", 0.5, 0, 0.2144], ["Si", "2b", 0.5, 0, 0.4342], ["Si", "4e", 0.5, 0.1107, 0.8228]], "relaxed_in": "r²SCAN", "before_relaxation": {"source": "a calculated one from the Alexandria database", "space_group": "Amm2", "cell": {"a": 4.512, "b": 10.958, "c": 10.989}, "sites": [["Ca", "2a", 0, 0, 0], ["Ca", "4e", 0.5, 0.2467, 0.0732], ["La", "2a", 0, 0, 0.6494], ["La", "4d", 0, 0.1768, 0.324], ["Si", "2b", 0.5, 0, 0.2148], ["Si", "2b", 0.5, 0, 0.4355], ["Si", "4e", 0.5, 0.1114, 0.8225]]}}, "notes_on_the_results": {"notes": ["The relaxed crystal is itself among the listed phases, one from Alexandria.", "No lower state came from starting with parallel spins. The first, coarse run had moments, which died in the relaxation."]}, "run_times": {"relaxation_and_ground_state": ["The learned potential PET-MAD, first guess at the structure, which DFT may not use (10 atoms): 14 s on 4 vCPUs (AMD EPYC).", "r²SCAN single point, 5 runs (10 atoms): from 17 s (128 k-points, light settings) to 59 s (128 k-points, spin-polarised, light settings) on 4 vCPUs, summing to 3.1 min.", "r²SCAN relaxation, 2 runs (10 atoms, 168 k-points, spin-polarised, 5 steps): 44 to 56 s each on 16 vCPUs (AMD EPYC).", "r²SCAN single point with band energies (10 atoms, 168 k-points, bands at 138 k-points): 23 s on 16 vCPUs (AMD EPYC).", "Together these used 46 vCPU-minutes."]}}